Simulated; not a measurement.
{"formula": "BaRuGa2Al", "space_group": "P4/mmm", "property": "plasma frequency and Fermi velocity", "method": {"name": "r²SCAN", "program": "The DFT code and BoltzTraP2 26.3.1", "known_error": "In our tests on 28 metals, its plasma frequencies missed the measured ones by 13% in the median and were mostly too high, most of all in the magnets Fe and FeSn, at 1.7 and 2.6 times the measured."}, "notes": ["BoltzTraP2 interpolated the bands from 448 irreducible k-points. The sums over the Fermi surface are at 300 K, without spin–orbit coupling. The plasma frequency is Drude's, unscreened. All electrons are taken to have one mean free path λ, which isn't calculated. Correlations that make electrons heavier are left out."], "values": {"plasma_frequency_eV": 2.93, "rms_fermi_velocity_1e5_m_per_s": 3.81, "resistivity_times_mean_free_path_1e-16_ohm_m2": 23.6, "lowest_plasma_frequency_eV": 2.89, "highest_plasma_frequency_eV": 3.01, "resistivity_times_mean_free_path_along_best_axis_1e-16_ohm_m2": 22.7, "resistivity_times_mean_free_path_along_worst_axis_1e-16_ohm_m2": 24.0}, "structure": {"cell": {"a": 4.848, "c": 4.793}, "sites": [["Ba", "1a", 0, 0, 0], ["Ru", "1d", 0.5, 0.5, 0.5], ["Ga", "2e", 0, 0.5, 0.5], ["Al", "1c", 0.5, 0.5, 0]], "relaxed_in": "r²SCAN", "starting_structure": "a calculated one from the Alexandria database"}, "ground_state": {"method": "r²SCAN", "program": "dft", "energy_above_hull_meV_per_atom": 124, "magnetic_order": "none"}, "notes_on_the_results": {"notes": ["The plasma frequency is 2.89 eV in the ab plane and 3.01 along c, with a root mean square of 2.93. On their own k-mesh, these sums have 0.51 states per eV and atom at the Fermi level.", "The resistivity times λ is 24.0 × 10⁻¹⁶ Ω m² in the ab plane and 22.7 along c, with a harmonic mean of 23.6."]}, "run_times": {"this_property": ["r²SCAN single point with band energies, 4 runs (5 atoms, 392 k-points): from 10 s (bands at 75 k-points) to 14 s (bands at 320 k-points) on 4 vCPUs (AMD EPYC), summing to 45 s.", "r²SCAN single point with band energies (5 atoms, 392 k-points, bands at 448 k-points): 7 s on 16 vCPUs (AMD EPYC).", "BoltzTraP2, band interpolation and Boltzmann transport, 3 runs (5 atoms, 3 bands): from 4 s (75 irreducible k-points) to 7 s (448 irreducible k-points) on 4 vCPUs, summing to 15 s.", "Together these used 5.9 vCPU-minutes."]}}